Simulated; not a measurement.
{"formula": "K2HfCl6", "space_group": "P2_1/c", "property": "orbital make-up of the electronic states", "method": {"name": "r²SCAN+rVV10, with Löwdin's projections of the states", "program": "our DFT code", "known_error": "In our tests on 61 crystals, our DFT code and VASP agreed within 0.05 eV on a centre and 1 point on a share nine times in ten, but another choice of orbitals often changes a share by 10 to 60% of itself, and typically moves a centre by 0.1 eV, or by 0.3 for an early metal's d and 0.7 for a metal's p."}, "notes": ["Our DFT code projects the states on free atoms' orbitals, made orthogonal by Löwdin's method, and our own script averages over energy, so counts and shares are approximate.", "A shell's centre is the mean energy of the middle 80% of its filled states, over all its element's atoms, and its marks are the means around their 10% and 90% points. Its count includes its share of the bonds, so a formally empty shell has one too.", "Energies are from the valence-band top, and states are counted down to −17 eV. A shell may have gaps between its marks, so its centre is a mean and needn't be a level. Weight in a distant band can pull a mark far out, and the centre too.", "The shares of the highest filled and the lowest empty state are means over any states that are degenerate with them. Those within 0.3 eV can differ, since a flatter band nearby can outweigh that state.", "The rest of the states lies in shells that aren't named, such as most elements' outer s, or in no orbital, as between the atoms. Most metals' empty p shells aren't projected on, so their neighbours' counts and shares take in part of that weight.", "These states are calculated without spin–orbit coupling, which would split Hf 5d.", "The remaining notes are on the crystal's structure and ground state.", "The gap of a halide in r²SCAN+rVV10 is typically 25 to 35% too narrow, by our tests."], "values": {"filled_shells": {"K 3p": {"electrons_per_atom": 6.0, "centre_eV": -11.1, "lower_mark_eV": -11.1, "upper_mark_eV": -11.0}, "Hf 5d": {"electrons_per_atom": 2.4, "centre_eV": null, "lower_mark_eV": null, "upper_mark_eV": -1.7}, "Cl 3p": {"electrons_per_atom": 5.5, "centre_eV": -1.19, "lower_mark_eV": -2.5, "upper_mark_eV": -0.2}}, "shares_within_0.3_eV_of_the_valence_band_top_percent": {"Cl 3p": 99, "the rest": 1}, "shares_within_0.3_eV_of_the_conduction_band_bottom_percent": {"Hf 5d": 75, "Cl 3p": 17, "the rest": 8}, "shares_of_the_highest_filled_state_percent": {"Cl 3p": 99, "the rest": 1}, "shares_of_the_lowest_empty_state_percent": {"Hf 5d": 75, "Cl 3p": 15, "the rest": 10}}, "structure": {"cell": {"a": 6.963, "b": 7.142, "c": 12.031, "beta": 124.7}, "sites": [["K", "4e", 0.2665, 0.055, 0.7512], ["Hf", "2a", 0, 0, 0], ["Cl", "4e", 0.1796, 0.0054, 0.2437], ["Cl", "4e", 0.2259, 0.7183, 0.0292], ["Cl", "4e", 0.3173, 0.1977, 0.0335]], "relaxed_in": "r²SCAN+rVV10", "starting_structure": "a calculated one from the Alexandria database"}, "ground_state": {"method": "r²SCAN+rVV10", "program": "our DFT code", "energy_above_hull_meV_per_atom": 0, "magnetic_order": "none"}, "notes_on_the_results": {"notes": ["Part of Hf 5d lies far down, among the s bands, which pull its lower mark down to −13.4 eV, and can pull its centre too, which comes out at −3.38 eV, so neither is given as a value.", "The highest energy at which K 3p holds most of the states is −11.00 eV, and the next band begins 0.05 eV above that."]}, "run_times": {"this_property": ["Our DFT code, r²SCAN+rVV10 single point with density of states (18 atoms, 48 k-points, 384-point k-mesh for the density of states): 36 s on 16 vCPUs (AMD EPYC)."]}}